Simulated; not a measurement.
{"property": "local vibrational modes of a defect", "host": "rhombohedral LaAlO₃", "formula": "LaAlO3", "defect": "Ca on a site of La paired with N on a site of O", "symbol": "Ca_La–N_O", "charge": "+3", "space_group_of_the_host": "R-3c", "series": ["Local modes of N on a site of O paired with another defect, in rhombohedral LaAlO₃", "Local modes of Ca_La–N_O in rhombohedral LaAlO₃, by charge", "Local modes of Ca_La–N_O(+3) across hosts"], "method": "Every value is calculated by DFT, and not measured, in the plane-wave PAW program VASP 6.6.1, and is in the meta-GGA r²SCAN unless it's under another method's name. The cell has 80 sites, on the lattice of r²SCAN in our DFT code, with one mean-value k-point, a cutoff of 500 eV and the PAW files Al, Ca_sv_GW, La_GW, N_GW_new and O_GW_new. Its charge has a uniform background, and its forces no correction for that. Each run began with a rough one in PBEsol, from neutral atoms, whose mismatch in charge can set off a BRMIX warning there. The form and spin that it starts from were the lowest at this charge in HSE06, in a search of many sites, shapes and spins in our DFT code, on an earlier build, in which this charge is stable for some Fermi levels. That leaves out states whose carrier spreads into the host's bands. Such a search misses a lower form in about 4% of cases. r²SCAN relaxed that start, and moved the light atom (N#1) by ±0.02 Å along three axes. The other force constants began as the perfect supercell's in r²SCAN, with guessed springs for new bonds. Those that a local mode needs were then calculated, by further moves along it, until at least 95% of it lay along calculated moves. That analysis is by our own code. To compare methods, the screened hybrid HSE06 and the GGAs PBEsol and RPBE were each set to relax the defect in that cell, and to move it there along the highest of those modes, up to three (only the highest of a degenerate set), allowing for a small change in their shape. All keep that one lattice. Each method's own would change its values. There is no dispersion term, spin–orbit coupling, temperature or zero-point expansion of the lattice.", "lab_check": "For modes of heavier atoms, r²SCAN passed a check against 45 measured lines in semiconductors, with none in an oxide. It found no mode for one. Its harmonic values of the rest were 2.0% off on average and 9% at worst, and its changes between defects in one host were 8% off, with the right sign in 269 of the 270 that were over 3%. HSE06 was about 2% off, and PBEsol and RPBE 3 to 4% too low. Over both H and heavier atoms, 45 isotope shifts were 4.6% off. Most of the measured lines were read in abstracts, reviews and tables, and no mode in a gap of the host's bands was among them.", "known_error": "In 95 defects in oxides, nitrides and other crystals with wide gaps, a cell of about twice this size changed local modes by 0.5% on average and 2.6% at most, but for one that relaxed otherwise. A 2×2×2 k-mesh changed those of about 120 defects by 0.2% on average and 3% at most. Harder PAW files at 950 eV changed 115 defects' modes by 0.5% on average and 7% at most. Moving every atom changed three defects' by at most 0.2%. A mode near a band's edge can count as local in one cell and not in another, and one can be missed if it's weakly localised, above all in a gap, or if it lies mostly on a displaced neighbour. Under 1,000 cm⁻¹ HSE06's values, which come from its forces, are now and then rough. ", "definitions": "A local mode here lies outside the perfect crystal's phonon bands (over 1% above their top, or in a gap and 2.5% clear of them), and has at least 30% of its kinetic energy on the light atoms and their neighbours. The defect's other atoms may have modes of their own, which are given apart, and only where they were calculated and lie over 2% above the bands. The point group is that of the atoms within about 3 Å of the defect, to 0.05 Å. Modes that it makes degenerate are given as one, at their mean, since the cell's shape and its k-points can split them, and can lower the point group too. Wavenumbers are harmonic unless they're called anharmonic, and are for each element's commonest isotope. Whether a mode shows in infrared absorption or Raman scattering isn't calculated. A light atom's force constants and own wavenumbers are with every other atom held, along its three principal axes, and aren't lines of a spectrum. Its quartiles are those of the wavenumbers among which its kinetic energy along that axis is shared once all atoms move. Inside the host's bands these are rough, since they rest mostly on the perfect crystal's force constants, and are no sharp lines. A small v is a vacancy.", "structure_in_r²SCAN": {"shape": "One N lies between the sites, with 2 O at 1.36 to 1.37 Å, 1 Ca at 2.31 Å and 1 La at 2.51 Å. One Ca lies 0.52 Å from a 12-fold site of La, with 1 N at 2.31 Å, 8 O at 2.31 to 2.79 Å and 2 Al at 2.93 to 2.96 Å. A 6-fold site of O is empty, 1.97 Å from the N and 2.88 Å from the Ca. Those two atoms are 2.31 Å apart.", "point_group": "C1", "atoms_Å": {"N#1": "0.000 0.000 0.000", "O#2": "-1.017 -0.512 0.737", "O#3": "0.220 -0.850 -1.048", "Ca#4": "2.096 -0.465 0.862", "La#5": "-1.190 1.339 -1.753"}, "largest_force_left_eV/Å": 0.006}, "electrons_in_r²SCAN": {"net_spin_μB": 1, "moments_in_the_atoms'_spheres_μB": {"N#1": 0.43, "O#2": 0.16, "O#3": 0.16}, "least_gap_within_one_spin_at_the_k_point_eV": 1.77, "energies_of_other_net_spins_above_it_unrelaxed_eV": {"3 μB": 4.33}}, "top_of_the_host's_phonon_bands_in_r²SCAN": "767 cm⁻¹, from the force constants of a perfect cell of 160 sites. Those lack the long-range field of the longest longitudinal optical waves, which may lie higher, or in a gap. Without that field a gap among the optical bands can also close, and a mode in it then isn't listed.", "local_modes": [{"r²SCAN_wavenumber_cm⁻¹": 1099, "degeneracy": 1, "lies": "43% above the host's phonon bands", "shares_of_its_kinetic_energy": {"N#1": 0.57, "O#2": 0.27, "O#3": 0.15}, "moves_for_a_longest_of_1": {"N#1": "0.59 0.81 0.07", "O#2": "-0.47 -0.34 0.27", "O#3": "-0.04 -0.38 -0.29"}, "changes_of_bonds_with_those_moves": {"N#1–O#2": 1.33, "N#1–O#3": 0.91, "N#1–Ca#4": -0.42, "N#1–La#5": -0.11}, "direction_of_N#1's_move": "86° from the c axis", "isotopes_in_r²SCAN": [{"change": "¹⁵N in place of ¹⁴N at N#1", "wavenumber_cm⁻¹": 1078, "shift_cm⁻¹": -21.1}], "by_method_cm⁻¹": {"r²SCAN": 1099, "HSE06": 1185, "PBEsol": 1070, "RPBE": 1048}, "methods'_range_as_%_of_their_mean": 12.5}, {"r²SCAN_wavenumber_cm⁻¹": 961, "degeneracy": 1, "lies": "25% above the host's phonon bands", "motion": "N#1 moves to and fro between O#2 and O#3, lengthening one distance as it shortens the other: an asymmetric stretch.", "shares_of_its_kinetic_energy": {"N#1": 0.56, "O#3": 0.25, "O#2": 0.13}, "moves_for_a_longest_of_1": {"N#1": "-0.48 0.28 0.83", "O#2": "0.33 0.14 -0.28", "O#3": "0.10 -0.41 -0.46"}, "changes_of_bonds_with_those_moves": {"N#1–O#2": -1.16, "N#1–O#3": 1.51, "N#1–Ca#4": 0.2, "N#1–La#5": 0.21}, "direction_of_N#1's_move": "34° from the c axis", "isotopes_in_r²SCAN": [{"change": "¹⁵N in place of ¹⁴N at N#1", "wavenumber_cm⁻¹": 943, "shift_cm⁻¹": -17.9}], "by_method_cm⁻¹": {"r²SCAN": 961, "HSE06": 1062, "PBEsol": 966, "RPBE": 934}, "methods'_range_as_%_of_their_mean": 13.1}], "modes_above_the_bands_on_the_defect's_other_atoms": [{"r²SCAN_wavenumber_cm⁻¹": 842, "atom_with_the_largest_share": "O (65%), 3.9 Å from the nearest light atom, with Al at 1.75 Å, Al at 1.88 Å, La at 2.60 Å and La at 2.61 Å"}, {"r²SCAN_wavenumber_cm⁻¹": 817, "atom_with_the_largest_share": "O (38%), 5.0 Å from the nearest light atom, with Al at 1.78 Å, Al at 1.87 Å, La at 2.55 Å and La at 2.56 Å"}, {"r²SCAN_wavenumber_cm⁻¹": 801, "atom_with_the_largest_share": "O (40%), 3.8 Å from the nearest light atom, with Al at 1.79 Å, Al at 1.88 Å, La at 2.55 Å and La at 2.60 Å"}], "light_atoms_in_r²SCAN": [{"atom": "N#1", "neighbours_Å": {"O#2": 1.356, "O#3": 1.367, "Ca#4": 2.314, "La#5": 2.507}, "principal_axes": [{"axis": "0.59 0.81 0.09", "force_constant_eV/Å²": 39.9, "own_wavenumber_cm⁻¹": 880, "quartiles_cm⁻¹": [350, 1100, 1100]}, {"axis": "-0.49 0.26 0.83", "force_constant_eV/Å²": 28.6, "own_wavenumber_cm⁻¹": 745, "quartiles_cm⁻¹": [230, 960, 960]}, {"axis": "-0.65 0.53 -0.54", "force_constant_eV/Å²": 10.7, "own_wavenumber_cm⁻¹": 455, "quartiles_cm⁻¹": [440, 490, 500]}]}], "bonds_by_method_Å": {"mean from N#1 to O#2 and O#3": {"r²SCAN": 1.361, "HSE06": 1.341, "PBEsol": 1.362, "RPBE": 1.374}}, "host_crystal": {"primitive_cell_Å": ["-2.6844 1.5498 4.3704", "-2.6844 -1.5498 -4.3704", "0.0000 -3.0997 4.3704"], "supercell_matrices": {"80 sites": [[0, 0, 2], [2, 0, 0], [0, 2, 0]]}}, "run_times": ["r²SCAN relaxation, force constants and local modes, in VASP, with no result as it passed its time limit: 43,204 s on 16 vCPUs (AMD EPYC).", "r²SCAN relaxation, force constants and local modes, in VASP, in the small cell (80 atoms): 6,157 s on 60 vCPUs (Intel Xeon).", "HSE06 relaxation and displacements, in VASP, in the small cell (80 atoms): 13,942 s on 32 vCPUs (AMD EPYC).", "PBEsol relaxation and displacements, in VASP, in the small cell (80 atoms): 2,875 s on 16 vCPUs (AMD EPYC).", "RPBE relaxation and displacements, in VASP, in the small cell (80 atoms): 2,255 s on 16 vCPUs (Intel Xeon).", "r²SCAN single point at another spin, in VASP, in the small cell (80 atoms): 444 s on 16 vCPUs (Intel Xeon)."]}